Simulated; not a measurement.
{"formula": "MoTe2", "space_group": "C2/m", "property": "optical response and colour of a metal", "method": {"name": "r²SCAN+rVV10", "program": "dft", "known_error": "In our tests on 21 metals, its reflectance near 633 nm missed the measured one by 4 percentage points in the median, but by 19 to 28 in copper, TiN and AuAl₂, and in an earlier test by 38 in VN."}, "notes": ["The spectrum is that of independent particles, without local fields or spin–orbit coupling. The free electrons' damping isn't calculated, but taken as 0.1 eV. The transitions between bands are smeared by 0.1 eV, and their lifetimes, which would smooth peaks and dips, are left out.", "A reflectance is a flat surface's at normal incidence, and the colour is that of its mirror reflection in daylight. They and ε are means over polarisations. The film is free-standing and has that mean ε, and the sunlight is AM1.5G. The sphere is far smaller than the wavelength, and a value for a range is a mean over photon energy.", "Local fields would change ε most for light polarised perpendicular to its layers."], "caution": "Some of these results are doubtful; see the notes after them.", "values": {"unscreened_plasma_energy_of_free_electrons_eV": null, "polarisation_of_plasmon_and_onset": "none, as they are those of the mean ε", "lowest_plasmon_eV": null, "interband_onset_eV": null, "reflectance_percent": {"450 nm": 44, "550 nm": 43, "633 nm": 40, "650 nm": 40}, "permittivity_at_633_nm": {"ε1": 16, "ε2": 9.6}, "interband_ε2": {"0.5 eV": 12, "0.75 eV": 11, "1 eV": 10, "1.25 eV": 9.6, "1.5 eV": 8.0, "2 eV": 9.8, "3 eV": 17, "5 eV": 11}, "colour_CIELAB": {"L*": 71, "a*": -1, "b*": -2, "C*": 2}, "sunlight_absorbed_by_an_opaque_piece_percent": 59, "daylight_through_a_10_nm_film_percent": 30, "width_of_hyperbolic_range_eV": 0.0, "absorption_of_a_small_sphere_in_water_um2_per_um3": {"400 to 700 nm": 6.7, "700 to 1350 nm": 3.1}, "mean_interband_ε2_from_800_to_2500_nm": 10}, "structure": {"cell": {"a": 14.666, "b": 3.48, "c": 6.324, "beta": 102.8}, "sites": [["Mo", "4i", 0.2435, 0, 0.3164], ["Te", "4i", 0.1478, 0, 0.8762], ["Te", "4i", 0.3935, 0, 0.6548]], "relaxed_in": "r²SCAN+rVV10", "starting_structure": "a calculated one from the Alexandria database"}, "ground_state": {"method": "r²SCAN+rVV10", "program": "dft", "energy_above_hull_meV_per_atom": 17, "magnetic_order": "none"}, "notes_on_the_results": {"notes": ["In this method it is a semimetal, whose few free carriers depend on how the Fermi level is smeared. Their plasma energy comes out about 1.1 eV (1.3 at 3° from c, 1.2 along b and 0.6 nearly perpendicular to the bc plane), which is too rough to count as a value, and the plasmon gets none either.", "Up to 8 eV, the mean ε₂ of the transitions between bands has a local peak of 17 at 3.1 eV. It is already over 1 at 0.3 eV, the lowest energy that is looked at, so no onset is given.", "At 633 nm, depending on the polarisation, the reflectance runs from 36 to 45%, a contrast of 10 points by the unrounded values.", "Between 0.5 and 5 eV, a small sphere of it in water absorbs with its most prominent peak at 1.48 eV, where its cross-section for each volume is 4.0 μm² per μm³ and ε is 9.1 + 11i for the polarisation that absorbs most. By 5 eV that cross-section has risen further, to 49. The sphere's plasmon needs ε₁ near −3.5 and a small ε₂.", "From 3.79 eV to 5.35 eV, ε₁ is negative for one polarisation and positive for another, and that is the widest of several such stretches. But to count as hyperbolic it has to be larger in size than ε₂ in both, and no such range is 0.05 eV wide. Within that stretch it comes nearest at 4.64 eV, where ε is −5.0 + 12i along c and 5.8 + 14i perpendicular to the bc plane.", "The remaining notes are on the crystal's structure and ground state.", "The crystal lies 17 meV per atom above another structure of this formula, a measured one (COD 9009147) in space group P6_3/mmc."]}, "run_times": {"this_property": ["r²SCAN+rVV10 single point with independent-particle optics (6 atoms, 392 k-points, 54 empty bands): 45 min on 4 vCPUs (AMD EPYC)."]}}